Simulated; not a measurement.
{"formula": "Li4Cr3Sn2V3O16", "space_group": "P1", "property": "effective masses", "method": {"name": "r²SCAN+U without spin–orbit coupling or phonons, as the bare bands' conductivity masses, averaged over each edge's carriers at 300 K", "program": "The DFT code and BoltzTraP2 26.3.1"}, "notes": ["A carrier's mass is the harmonic mean over directions.", "The distance to the next band is the least at one k-point, among the states within 0.1 eV of the edge.", "The moments are held in their order, which a real crystal may have lost at 300 K. Another order, even of nearly the same energy, can halve or double a heavy mass.", "Values are capped at 50 mₑ. A heavier mass is only rough, and the interpolation's noise can make it far too light.", "These masses can depend strongly on the U, and with the same U two codes differed by a quarter in one of our tests. Real carriers in such a crystal may hop as small polarons, which are left out.", "The remaining notes are on the crystal's structure and ground state.", "In our tests on oxides, the gap in r²SCAN with a U missed measured ones by 0.5 eV on average, and was about as often too wide as too narrow.", "r²SCAN+U can choose the wrong magnetic order, or give one to a crystal that really has none."], "caution": "Some of these results are doubtful; see the notes after them.", "values": {"electron_mass_mₑ": 39, "electron_masses_by_direction_mₑ": {"at 4° from a": 16, "at 4° from the normal to the ac plane": "over 50", "along c": "over 50"}, "electron_density_of_states_mass_mₑ": 18, "effective_density_of_conduction_states_at_300_K_per_cm3": 2e+21, "distance_to_the_next_conduction_band_of_its_spin_eV": 0.02, "hole_mass_mₑ": 18, "hole_masses_by_direction_mₑ": {"along [1−10]": 6.2, "along [110]": "over 50", "along c": "over 50"}, "hole_density_of_states_mass_mₑ": 14, "effective_density_of_valence_states_at_300_K_per_cm3": 1.3e+21, "distance_to_the_next_valence_band_of_its_spin_eV": 0.04}, "structure": {"cell": {"a": 5.83, "b": 5.876, "c": 9.65, "alpha": 89.8, "beta": 89.55, "gamma": 60.12}, "sites": [["Li", "1a", 0, 0, 0], ["Li", "1a", -0.0008, 1.0006, 0.502], ["Li", "1a", 0.343, 0.3315, 0.1004], ["Li", "1a", 0.6751, 0.6682, 0.5983], ["Cr", "1a", 0.1732, 0.1698, 0.7806], ["Cr", "1a", 0.3433, 0.8297, 0.2815], ["Cr", "1a", 0.8337, 0.34, 0.281], ["Sn", "1a", 0.3321, 0.3339, 0.5013], ["Sn", "1a", 0.6693, 0.6631, 0.003], ["V", "1a", 0.1761, 0.656, 0.783], ["V", "1a", 0.6565, 0.1766, 0.7753], ["V", "1a", 0.8326, 0.829, 0.2752], ["O", "1a", 0.0388, 0.4809, 0.6575], ["O", "1a", 0.1619, 0.6809, 0.396], ["O", "1a", 0.1616, 0.1586, 0.395], ["O", "1a", 0.3254, 0.8348, 0.8921], ["O", "1a", 0.3628, 0.3109, 0.8914], ["O", "1a", 0.4909, 0.0348, 0.6549], ["O", "1a", 0.4934, 0.4804, 0.6539], ["O", "1a", 0.5205, 0.5181, 0.1581], ["O", "1a", 0.5256, 0.9652, 0.1563], ["O", "1a", 0.6818, 0.6769, 0.3863], ["O", "1a", 0.6811, 0.1603, 0.3934], ["O", "1a", 0.8438, 0.3183, 0.8967], ["O", "1a", 0.8465, 0.8321, 0.8925], ["O", "1a", 0.9729, 0.521, 0.1569], ["O", "1a", 0.9898, 0.0099, 0.6884], ["O", "1a", 0.9981, 0.9934, 0.1869]], "relaxed_in": "r²SCAN+U (U = 1 eV on Cr and 1 eV on V)", "starting_structure": "a calculated one from the Materials Project"}, "ground_state": {"method": "r²SCAN+U", "program": "dft", "energy_above_hull_meV_per_atom": 10, "magnetic_order": "antiferromagnetic"}, "notes_on_the_results": {"notes": ["Electrons: 15.5 mₑ at 4° from a, 81 at 4° from the normal to the ac plane and 2200 along c, with a harmonic mean of 38.8. Their density-of-states mass, with all bands and valleys, is 18.3 mₑ. At the edge's own wavevector, the next band of its spin lies 0.04 eV higher. Among the states within 0.1 eV of the edge, that vertical distance falls to about 0.02 eV.", "Holes: 6.23 mₑ along [1−10], 420 along [110] and 1300 along c, with a harmonic mean of 18.3. Their density-of-states mass, with all bands and valleys, is 14.0 mₑ. At the edge's own wavevector, the next band of its spin lies 0.04 eV lower. Among the states within 0.1 eV of the edge, that vertical distance is no smaller.", "The gap of these bands, 0.89 eV, is well under HSE06's, 2.12, but HSE06 can overstate the gaps of such compounds, so either may be the nearer.", "The magnetic cell is twice as large as the crystal's primitive cell. That folds the bands, so the next band can be the same one, brought from another wavevector."], "on_the_method": {"known_error": "We have no test on magnets or on bands as narrow as its electrons' and holes', whose masses depend strongly on the functional and the U, and whose real carriers often hop as small polarons."}}, "run_times": {"this_property": ["r²SCAN+U single point with band energies, 5 runs (56 atoms, 84 k-points, spin-polarised): from 95 s (bands at 2 k-points) to 6.0 min (bands at 320 k-points) on 16 vCPUs (AMD EPYC), summing to 21 min.", "BoltzTraP2, band interpolation and Boltzmann transport (56 atoms, 12 bands, 303 irreducible k-points): 4 s on 4 vCPUs (AMD EPYC).", "Together these used 5.6 vCPU-hours."]}}